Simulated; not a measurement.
{"formula": "Sc4Bi2N", "space_group": "I4/mmm", "property": "electric field gradients and quadrupole couplings", "method": {"name": "r²SCAN", "program": "dft", "known_error": "In our tests on 74 crystals, none a known magnet or with a U, 83 quadrupole couplings lay typically 10% from the measured ones, but small ones can be far off, and in four salts with nearly degenerate d orbitals Fe's Mössbauer splittings were mostly 1.6 to 3 times too large."}, "notes": ["The gradients are for atoms at rest. Vzz is the tensor's principal value of largest size. A coupling is the size of eQVzz/h, for the isotope's tabulated quadrupole moment Q (Stone, IAEA, INDC(NDS)-0833, 2021, and for Bi arXiv:2503.19488). A site's number counts its element's sites in the structure's order. The gradients are calculated with harder PAW data than usual, which can change the gradients at elements other than Bi by about a tenth.", "Spin–orbit coupling is left out, which can move the gradients at and beside Bi. In our tests it moved some heavy elements' by next to nothing, and Bi's in Bi₂Se₃ by over half.", "The gradients are those of the magnetic state, whose order, uneven filling of the orbitals or slight distortion can give a site a gradient or an asymmetry that the structure's symmetry forbids. Where it makes a site's atoms differ, the largest is given. An NQR line leaves out the hyperfine field of that order, which would split it."], "caution": "Some of these results are doubtful; see the notes after them.", "structure": {"cell": {"a": 4.415, "c": 15.186}, "sites": [["Sc", "4c", 0, 0.5, 0], ["Sc", "4e", 0, 0, 0.1503], ["Bi", "4e", 0, 0, 0.3519], ["N", "2a", 0, 0, 0]], "relaxed_in": "r²SCAN", "starting_structure": "a calculated one from the Alexandria database"}, "values": {"sites": {"Sc1": {"Vzz_1e21_V_per_m2": -8.71, "asymmetry": 0.26, "isotope": "45Sc", "quadrupole_coupling_size_MHz": 46.3, "highest_NQR_line_MHz": 9.86}, "Sc2": {"Vzz_1e21_V_per_m2": -3.95, "asymmetry": 0.0, "isotope": "45Sc", "quadrupole_coupling_size_MHz": 21.0, "highest_NQR_line_MHz": 4.5}, "Bi": {"Vzz_1e21_V_per_m2": -4.42, "asymmetry": 0.0, "Vzz_axis": "along c (towards a neighbouring Sc)", "isotope": "209Bi", "quadrupole_coupling_size_MHz": 45.1, "highest_NQR_line_MHz": 7.52}, "N": {"Vzz_1e21_V_per_m2": 1.46, "asymmetry": 0.0, "isotope": "14N", "quadrupole_coupling_size_MHz": 0.723, "highest_NQR_line_MHz": 0.543}}}, "ground_state": {"method": "r²SCAN", "program": "dft", "energy_above_hull_meV_per_atom": 55, "magnetic_order": "ferromagnetic"}, "notes_on_the_results": {"notes": ["By Löwdin's projections, Bi's p orbital along the axis of Vzz holds 1.37 electrons, and the two across it 1.34 each on average. These counts move charge from anions to cations, so they compare only between sites with like neighbours, and to about 0.03 electron. In our tests an imbalance of under 0.2 electron followed the gradient poorly.", "At Sc1, Sc2 and N, a coarser mesh of k-points may change the gradient by up to a quarter, or by 0.04 × 10²¹ V/m² where it is small.", "The remaining notes are on the crystal's structure and ground state.", "DFT often gives a metal weak moments that the real one lacks, so this one's may not be real."]}, "run_times": {"this_property": ["r²SCAN single point with electric field gradients, 2 runs (7 atoms, spin-polarised, 800 eV cutoff): 42 s (1,200 k-points) and 69 s (2,700 k-points) on 16 vCPUs (AMD EPYC).", "r²SCAN single point (7 atoms, 576 k-points, spin-polarised): 39 s on 4 vCPUs (AMD EPYC).", "Together these used 32 vCPU-minutes."]}}